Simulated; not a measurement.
{"formula": "ScHf4Rh5", "space_group": "P4/mmm", "property": "optical response and colour of a metal", "method": {"name": "r²SCAN", "program": "dft", "known_error": "In our tests on 21 metals, its reflectance near 633 nm missed the measured one by 4 percentage points in the median, but by 19 to 28 in copper, TiN and AuAl₂, and in an earlier test by 38 in VN."}, "notes": ["The spectrum is that of independent particles, without local fields or spin–orbit coupling. The free electrons' damping isn't calculated, but taken as 0.1 eV. The transitions between bands are smeared by 0.1 eV, and their lifetimes, which would smooth peaks and dips, are left out.", "A reflectance is a flat surface's at normal incidence, and the colour is that of its mirror reflection in daylight. They and ε are means over polarisations. The film is free-standing and has that mean ε, and the sunlight is AM1.5G. The sphere is far smaller than the wavelength, and a value for a range is a mean over photon energy. The dip is the lowest clear local minimum from 390 to 750 nm, and its place is only rough.", "The lowest plasmon is taken as the first energy at which ε₁ rises through zero with an ε₂ under 2, or under 5 if that zero is sharp. The strongest peak of energy loss can lie far higher. Over 8 eV ε₁ often grazes zero, so the plasmon can be many eV wide, and another zero could have counted. Its energy hasn't been tested against measurement."], "structure": {"cell": {"a": 3.232, "c": 16.405}, "sites": [["Sc", "1a", 0, 0, 0], ["Hf", "2g", 0, 0, 0.1987], ["Hf", "2g", 0, 0, 0.4], ["Rh", "1d", 0.5, 0.5, 0.5], ["Rh", "2h", 0.5, 0.5, 0.1025], ["Rh", "2h", 0.5, 0.5, 0.2993]], "relaxed_in": "r²SCAN", "starting_structure": "a calculated one from the Alexandria database"}, "values": {"unscreened_plasma_energy_of_free_electrons_eV": 6.03, "least_unscreened_plasma_energy_over_polarisations_eV": 5.97, "polarisation_of_plasmon_and_onset": "none, as they are those of the mean ε", "lowest_plasmon_eV": 12.25, "interband_onset_eV": null, "reflectance_percent": {"450 nm": 30, "550 nm": 31, "633 nm": 52, "650 nm": 55}, "permittivity_at_633_nm": {"ε1": -3.9, "ε2": 7.2}, "dip_in_reflectance": {"wavelength_nm": 520, "reflectance_percent": 29}, "interband_ε2": {"0.5 eV": 48, "0.75 eV": 21, "1 eV": 9.8, "1.25 eV": 9.1, "1.5 eV": 10, "2 eV": 6.4, "3 eV": 7.7, "5 eV": 13}, "plasmonic_quality_−ε1/ε2_at_633_nm": 0.54, "colour_CIELAB": {"L*": 66, "a*": 15, "b*": 6, "C*": 16}, "sunlight_absorbed_by_an_opaque_piece_percent": 40, "daylight_through_a_10_nm_film_percent": 53, "width_of_hyperbolic_range_eV": 0.0, "absorption_of_a_small_sphere_in_water_um2_per_um3": {"400 to 700 nm": 21, "700 to 1350 nm": 7.1}, "mean_interband_ε2_from_800_to_2500_nm": 16}, "ground_state": {"method": "r²SCAN", "program": "dft", "energy_above_hull_meV_per_atom": 49, "magnetic_order": "none"}, "notes_on_the_results": {"notes": ["The free electrons' plasma energy is 6.03 eV (6.1 across c and 6.0 along c). The mean ε₁ first rises through zero at 2.17 eV, but with an ε₂ of 6.2 that is too damped to count as a plasmon. The lowest zero that is sharp, or has little loss, is the plasmon at 12.25 eV.", "Up to 8 eV, the mean ε₂ of the transitions between bands has a local peak of 20 at 4.3 eV. It is already over 1 at 0.3 eV, the lowest energy that is looked at, so no onset is given. A clear window, in which it stays under 1 just above the plasmon, is looked for only where the plasmon lies under 5 eV.", "At 633 nm, depending on the polarisation, it reflects 50% across c and 56% along c, a contrast of 6 points.", "Between 0.5 and 5 eV, a small sphere of it in water absorbs with its most prominent peak at 2.06 eV, where its cross-section for each volume is 32 μm² per μm³ and ε is −2.8 + 5.8i for the polarisation that absorbs most. By 5 eV that cross-section has risen further, to 41. The sphere's plasmon needs ε₁ near −3.5 and a small ε₂.", "From 2.15 eV to 2.22 eV, ε₁ is negative for one polarisation and positive for another, and that is the widest of several such stretches. But to count as hyperbolic it has to be larger in size than ε₂ in both, and no such range is 0.05 eV wide. Within that stretch it comes nearest at 2.19 eV, where ε is 0.66 + 6.6i across c and −0.52 + 5.4i along c."]}, "run_times": {"this_property": ["r²SCAN single point with independent-particle optics (10 atoms, 507 k-points, 205 bands, k·p interpolation between the k-points): 3.6 min on 4 vCPUs (AMD EPYC)."]}}